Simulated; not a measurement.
{"formula": "Na2Te2O7", "space_group": "Imma", "property": "Seebeck coefficient against doping and temperature", "of": {"carriers": "holes"}, "method": {"name": "Boltzmann equation at a constant relaxation time, on r²SCAN's bands with spin–orbit coupling", "program": "The DFT code and BoltzTraP2 26.3.1", "known_error": "In our only tests with gaps over 1 eV in r²SCAN, on three oxides and TiCoSb, whose gaps reach 2.2 eV, it fell short of all 14 measured coefficients, typically by a third."}, "notes": ["BoltzTraP2 interpolated the bands from 104 k-points that symmetry leaves distinct, and misses further points near the edges by about 1 meV.", "Each mass is that of one parabolic band with as many holes and the same conductivity or Seebeck coefficient.", "The values without an axis are for grains of all orientations side by side.", "While one sign of carrier conducts, the coefficient depends on how the relaxation time changes with energy, and not on its length. The second set of values has scattering in proportion to the density of states, which in doped crystals missed measurements by more, nearly always falling short, and sometimes had the wrong sign.", "Doping only moves the Fermi level in the static crystal's bands, which is crude at 10²¹ per cm³. Phonon drag and polarons are left out, and whether the crystal can be so doped or so heated isn't calculated.", "The remaining notes are on the crystal's structure and ground state.", "The gap in r²SCAN is typically 20 to 30% too narrow, by our tests."], "caution": "Some of these results are doubtful; see the notes after them.", "values": {"net_doping_per_cm3": [1e+18, 1e+19, 1e+20, 1e+21], "seebeck_coefficient_microvolt_per_K": {"300 K": [752, 554, 355, 153], "600 K": [793, 594, 396, 194], "900 K": [817, 624, 426, 226]}, "seebeck_coefficient_with_scattering_by_density_of_states_microvolt_per_K": {"300 K": [743, 544, 346, 144], "600 K": [780, 581, 382, 180], "900 K": [546, 609, 413, 213]}, "seebeck_coefficient_by_axis_microvolt_per_K": {"a": {"300 K": [764, 565, 367, 168], "600 K": [810, 612, 413, 213], "900 K": [827, 642, 443, 244]}, "b": {"300 K": [752, 553, 354, 151], "600 K": [790, 591, 392, 191], "900 K": [815, 620, 422, 222]}, "c": {"300 K": [748, 550, 351, 151], "600 K": [792, 593, 395, 194], "900 K": [815, 624, 425, 226]}}, "conductivity_over_relaxation_time_1e18_per_ohm_m_s": {"300 K": [0.0053, 0.053, 0.53, 4.9], "600 K": [0.0038, 0.038, 0.38, 3.5], "900 K": [0.0028, 0.028, 0.28, 2.6]}, "conductivity_over_relaxation_time_by_axis_1e18_per_ohm_m_s": {"a": {"300 K": [0.0017, 0.017, 0.17, 1.7], "600 K": [0.0014, 0.014, 0.14, 1.3], "900 K": [0.0011, 0.011, 0.11, 1.1]}, "b": {"300 K": [0.01, 0.1, 1.0, 9.7], "600 K": [0.0073, 0.073, 0.72, 6.7], "900 K": [0.0053, 0.052, 0.52, 4.8]}, "c": {"300 K": [0.0038, 0.038, 0.38, 3.5], "600 K": [0.0027, 0.027, 0.27, 2.5], "900 K": [0.002, 0.02, 0.2, 1.8]}}, "undoped_seebeck_coefficient_microvolt_per_K": {"900 K": -820}, "undoped_seebeck_coefficient_with_scattering_by_density_of_states_microvolt_per_K": {"900 K": -865}, "undoped_seebeck_coefficient_by_axis_microvolt_per_K": {"a": {"900 K": -879}, "b": {"900 K": -762}, "c": {"900 K": -836}}, "undoped_conductivity_over_relaxation_time_1e18_per_ohm_m_s": {"900 K": 0.00068}, "undoped_conductivity_over_relaxation_time_by_axis_1e18_per_ohm_m_s": {"a": {"900 K": 0.00064}, "b": {"900 K": 0.0008}, "c": {"900 K": 0.00059}}, "undoped_carriers_of_each_sign_per_cm3": {"900 K": 1.1e+16}, "fermi_level_below_the_valence_band_top_eV": {"300 K": [-0.18, -0.12, -0.06, 0.02], "600 K": [-0.4, -0.28, -0.16, -0.03], "900 K": [-0.63, -0.45, -0.27, -0.09]}, "conductivity_mass_in_electron_masses": {"300 K": [5.3, 5.3, 5.4, 5.7], "600 K": [7.4, 7.4, 7.5, 8.1], "900 K": [10, 10, 10, 11]}, "seebeck_mass_in_electron_masses": {"300 K": [7.4, 7.4, 7.3, 6.3], "600 K": [5.1, 5.1, 5.0, 4.6], "900 K": [4.3, 4.3, 4.2, 4.0]}, "highest_power_factor_over_relaxation_time_1e10_W_per_m_K2_s": {"300 K": 12, "600 K": 13, "900 K": 13}, "doping_at_that_power_factor_per_cm3": {"300 K": 7e+20, "600 K": 1e+21, "900 K": 1e+21}, "seebeck_coefficient_at_that_power_factor_microvolt_per_K": {"300 K": 187, "600 K": 198, "900 K": 226}, "gap_of_these_bands_eV": 1.62}, "structure": {"cell": {"a": 7.251, "b": 10.124, "c": 7.46}, "sites": [["Na", "4a", 0, 0, 0], ["Na", "4c", 0.25, 0.25, 0.25], ["Te", "4b", 0, 0, 0.5], ["Te", "4d", 0.25, 0.25, 0.75], ["O", "4e", 0, 0.25, 0.8406], ["O", "8h", 0, 0.0815, 0.2816], ["O", "16j", 0.2069, 0.1208, 0.5689]], "relaxed_in": "r²SCAN", "starting_structure": "a calculated one from the Materials Project"}, "ground_state": {"method": "r²SCAN", "program": "dft", "energy_above_hull_meV_per_atom": 0, "magnetic_order": "none"}, "notes_on_the_results": {"notes": ["The holes are so heavy that they may hop rather than move in bands, which the calculation assumes.", "The bands have a gap of 1.62 eV, against a gap of 1.61 eV without spin–orbit coupling.", "Within 0.3 eV of their top, the valence bands have maxima at the zone-boundary point k = (0.5, 0, 0.5) (one valley), at a point near k = (0, 0, 0.33) (2 valleys, 0.11 eV lower) and at a point near k = (0, 0.02, 0.75) (2 valleys, 0.23 eV lower). Here k is in the reciprocal axes of the conventional cell. Valleys with a barrier of under 15 meV between them count as one.", "At 900 K and light doping, the undoped crystal's own electrons and holes shrink the second set's values, which then hang on the gap.", "The undoped values hang on the gap, and the coefficient above all on the assumption that electrons and holes have the same relaxation time. At 900 K they hold only for a perfect crystal, since a real one's defects can outnumber so few carriers. At 900 K the coefficient can be tens of μV/K off, since the sums count no state over 18 kT from the Fermi level. At 300 and 600 K the gap is too wide for the sums to give them.", "The highest power factor is sought among the dopings of 10¹⁷ to 10²¹ per cm³ that give the coefficient the carriers' own sign, and leave the Fermi level within 0.5 eV of the gap. At 900 K it is still rising at one of those limits."]}, "run_times": {"this_property": ["r²SCAN+SOC single point with band energies, 3 runs (22 atoms, 45 k-points): from 21 s (bands at 27 k-points) to 34 s (bands at 78 k-points) on 16 vCPUs (AMD EPYC), summing to 78 s.", "BoltzTraP2, band interpolation and Boltzmann transport (22 atoms, 11 bands, 104 irreducible k-points): 4 s on 4 vCPUs (AMD EPYC).", "BoltzTraP2, band interpolation and search for valleys (22 atoms, 11 bands, 104 irreducible k-points): 3 s on 4 vCPUs (AMD EPYC).", "Together these used 21 vCPU-minutes."]}}